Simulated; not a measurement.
{"formula": "Sc5Mg2", "space_group": "I4/mmm", "property": "a calculation that gave no result", "of": {"calculation": "magnetocrystalline anisotropy", "settings": {"functional": "r2SCAN", "self-consistent": false}}, "method": {"name": "magnetocrystalline anisotropy, for the crystal as relaxed in r²SCAN", "program": "dft"}, "notes": ["The remaining notes are on the crystal's structure and ground state.", "r²SCAN can give a metal moments that are too large, or that the real one lacks, and can choose the wrong order."], "caution": "The crystal's structure or ground state is in some doubt; see the notes after the results.", "structure": {"cell": {"a": 3.305, "c": 31.287}, "sites": [["Sc", "2a", 0, 0, 0], ["Sc", "4e", 0, 0, 0.1454], ["Sc", "4e", 0, 0, 0.4263], ["Mg", "4e", 0, 0, 0.2827]], "relaxed_in": "r²SCAN", "starting_structure": "a calculated one from the Alexandria database"}, "ground_state": {"method": "r²SCAN", "program": "dft", "energy_above_hull_meV_per_atom": 29, "magnetic_order": "ferrimagnetic"}, "notes_on_the_results": {"notes": ["The anisotropy is not settled, since the spins' response to spin–orbit coupling could not be solved.", "The remaining notes are on the crystal's structure and ground state.", "The crystal's relaxation moved far from the starting structure.", "In its magnetic order, a distortion shifts atoms by up to 0.07 Å, which is averaged out in the structure that is given."]}, "run_times": {"this_calculation": ["r²SCAN single point with force-theorem magnetic anisotropy, stopped by an error (7 atoms, 288 k-points, spin-polarised): 2.4 min on 16 vCPUs (Intel Xeon)."]}}